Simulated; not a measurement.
{"formula": "Fe3Pt", "space_group": "I4/mmm", "property": "magnetic ground state among collinear orders", "method": {"name": "r²SCAN", "program": "dft", "known_error": "On metals of V to Ni other than oxides and halides in our tests, it told rightly whether a magnet has a net moment or is an antiferromagnet in 82 of 96, made strong magnets' net moments 14% too large on average, and gave moments to 13 of 22 that have no magnetic order. Its competing phases and elements may have used any of our builds. Put on one zero, their energies agreed within 0.13 meV per atom in nine of ten, but about one magnetic run in fifty ended in another state."}, "notes": ["The moments are spins alone, and a site's is that within a sphere whose radius is about 0.4 of its atom's shortest bond.", "A label such as Fe1 counts that element's sites, in the structure's order.", "The values with spin–orbit coupling rest on a further run, with no atom moved and the spins started along c. All the others leave it out.", "Moments that are too large can reverse the polarisation's sign, as they do in iron.", "r²SCAN puts the magnetic metals Cr, Fe and Co too low in energy beside many of their compounds, so one that has been made can seem unstable, most of all where that element is among its competing phases.", "In our tests r²SCAN made most magnetic metals' net moments too large, a few by over half. A weak moment can be several times too large, and even a large one may not be real."], "caution": "Some of these results are doubtful; see the notes after them.", "structure": {"cell": {"a": 3.636, "c": 15.914}, "sites": [["Fe", "4c", 0, 0.5, 0], ["Fe", "4d", 0, 0.5, 0.25], ["Fe", "4e", 0, 0, 0.1254], ["Pt", "4e", 0, 0, 0.376]], "relaxed_in": "r²SCAN", "starting_structure": "a calculated one from the Alexandria database"}, "values": {"magnetic_order": "ferromagnetic", "kind_of_order_is_decided_in_this_method": true, "net_moment_μB_per_formula_unit": 9.34, "magnetisation_T": 2.07, "site_moments_μB": {"Fe1": 3.06, "Fe2": 3.05, "Fe3": 3.16, "Pt": 0.44}, "spin_polarisation_at_fermi_level_percent": -60, "with_spin_orbit": {"sizes_of_spin_moments_μB": {"Fe": {"from": 3.03, "to": 3.14}, "Pt": 0.43}, "net_spin_moment_μB_per_formula_unit": 9.28}, "without_it_on_the_same_k_points": {"sizes_of_spin_moments_μB": {"Fe": {"from": 3.04, "to": 3.15}, "Pt": 0.44}, "net_spin_moment_μB_per_formula_unit": 9.3}, "list_of_orders": [{"order": "parallel spins", "energy_meV_per_magnetic_atom": 0}, {"order": "spins opposed in all of the Fe1–Fe1 pairs at 2.57 Å, none of the Fe2–Fe2 pairs at 2.57 Å, none of the Fe2–Fe3 pairs at 2.69 Å and half of the Fe1–Fe3 pairs at 2.70 Å", "energy_meV_per_magnetic_atom": 132}, {"order": "spins opposed in none of the Fe1–Fe1 pairs at 2.57 Å, none of the Fe2–Fe2 pairs at 2.57 Å, all of the Fe2–Fe3 pairs at 2.69 Å and none of the Fe1–Fe3 pairs at 2.70 Å", "energy_meV_per_magnetic_atom": 134}]}, "measured": ["Measured on Fe3Pt (Cu3Au type, Pm-3m): ordered moment 0.5 μB (for Pt, 4.2 K, atomically ordered).", "Measured on Fe3Pt (ordered fcc, Pm-3m): ordered moment 0.5 μB (for Pt).", "Measured on Fe3Pt (Cu3Au (L1_2) type, ordered, Pm-3m): saturation moment per atom 2.2 μB (extrapolated to 0 K, magnetization).", "Measured on Fe0.75Pt0.25 (Pm-3m): saturation moment per atom 2.15 μB.", "Measured on Fe3Pt (Cu3Au type, Pm-3m): saturation moment per atom 2.24 μB (0 K, ordered state)."], "ground_state": {"method": "r²SCAN", "program": "dft", "energy_above_hull_meV_per_atom": 53}, "notes_on_the_results": {"notes": ["By their coarse meshes of k-points, the list's energies can be several meV off.", "The polarisation is averaged over about 0.1 eV, and is negative since it favours the minority spin.", "The search of magnetic orders also led to another form, with space group Immm and 13.02 Å³ per atom, which is 20 meV per atom lower. That form is ferromagnetic, with moments of up to 3.14 μB within atomic spheres.", "The crystal lies 53 meV per atom above another structure of this formula, one from Alexandria in space group Pm-3n.", "This is the lowest state, but for one that is told of below, found from 17 collinear starts. The list's distances and energies, per Fe, are from rougher runs with fewer k-points, on the structure relaxed from parallel spins. With the two compared states relaxed and with the full k-points, the best other state lies 85 meV per Fe higher. The list leaves out further states, from +141 up.", "The best other state, which lay at +132 meV per Fe in the rougher runs, has relaxed into a structure that differs from the ground state's by a strain of up to 7.2% and shifts of up to 0.05 Å. A start with parallel spins that is relaxed from there ends in another form, 20 meV per atom below the one whose results are given here. So the difference between the orders holds a change of structure, and isn't only a coupling of the spins."]}}